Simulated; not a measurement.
{"material": "Pnma NiSi(001) on Pm-3m TmIn₃(100)", "family": "joints between two conductors", "design": {"substrate": "TmIn3", "film": "NiSi", "fit": 1}, "method": "One abrupt interface between two stoichiometric slabs in vacuum, at 0 K, with the film strained to the substrate. Indices are on the axes of each space group's standard setting. Each crystal was relaxed beforehand in r²SCAN+rVV10 in VASP. The learned potential PET-MAD ranked its faces and endings, and with D3 chose the arrangement, and but for magnetic metals and some other magnets set the film's thinning and inner displacements and each slab's far face, which DFT holds as they are. r²SCAN+rVV10 in our DFT code (PAW, 480 eV, dipole correction) relaxed up to 6 Å on each side of the interface, and the same atoms of each slab alone, for up to three pairs of endings. The values are those of the pair with the highest work of separation less the cost of its two cuts, which is the potential's less what the bare slabs gain in DFT.", "check_against_measurements": {"summary": "The works were compared with published values for 30 pairs. The 6 pairs of solid elements, whose values rest on estimated surface energies, were 0.27 J/m² off (root mean square), but the 24 of a metal on a carbide, nitride or boride, mostly measured as liquid drops and then raised by 28% (the median by which the solid metals' calculated surface energies exceed their liquids' measured surface tensions), were 1.3 J/m² too high on average, and their differences hardly beat predicting none (1.15 against 1.26 J/m²). The work functions of 41 faces, nearly all of elements, were 0.31 eV off, and 0.11 eV too low on average. Works between other compounds, and the distance, are unchecked. About a fifth of the library was added after this comparison: most of its magnets, ordered alloys and semimetals, every crystal of over 24 atoms, and those with Pr, Nd or a noble gas.", "properties": {"work of separation": {"bar": "missed, with an error in a change of 1.18 J/m², against a bar of 0.45 and 1.44 for predicting no change", "least_change_taken_as_resolved": "1.45 J/m²"}, "contact potential": {"bar": "missed, with an error in a change of 0.41 eV, against a bar of 0.30 and 0.82 for predicting no change", "least_change_taken_as_resolved": "0.45 eV"}}}, "known_limit": "Where our DFT code holds a lanthanide's 4f shell in the core, it uses pslibrary's PAW files with an added f projector. That projector was set by agreement with VASP, so a repeat in VASP isn't wholly independent.", "warnings": ["The 4f electrons of Tm are held in the core, as for a trivalent atom, by pslibrary's PAW files with an added f projector that was set by agreement with VASP.", "Nothing tests how far the two crystals would react in time, or whether this interface could be grown. Other faces, endings or oxygen contents can give very different values."], "substrate": {"formula": "TmIn3", "space_group": "Pm-3m", "lattice_lengths_A": [4.554, 4.554, 4.554], "face": "(100)", "cells_in_the_ending": 1, "outer_planes_before_relaxing": "TmIn, In₂ at 2.3 Å", "on_the_relaxed_bare_face": "each element's outermost atom lies at a depth of 0.0 Å for In and 0.2 Å for Tm", "bare_work_function_eV": 3.69}, "film": {"formula": "NiSi", "space_group": "Pnma", "lattice_lengths_A": [5.109, 3.329, 5.567], "face": "(001)", "cells_in_the_ending": 1, "outer_planes_before_relaxing": "Si, Ni at 0.6 Å, Ni at 1.3 Å, Si at 1.9 Å", "on_the_relaxed_bare_face": "each element's outermost atom lies at a depth of 0.0 Å for Si and 0.6 Å for Ni", "note": "The lattice lengths are the unstrained crystal's, and the bare levels the strained film's.", "bare_work_function_eV": 4.56}, "fit": "6 cells of NiSi(001) on 5 of TmIn₃(100), with [100] along [012], in 103.7 Å² and 180 atoms; the film is strained by +2.0% and −0.3% in the plane and −1.3% along its normal", "values": {"work_of_separation_J_per_m2": 2.38, "shortest_distance_across_A": 2.61, "contact_potential_eV": 0.87}, "standard_errors": {}, "definitions": {"work_of_separation_J_per_m2": "The energy to part the interface into two relaxed slabs, with the film still strained.", "shortest_distance_across_A": "The shortest distance between an atom of the substrate and one of the film.", "contact_potential_eV": "The film's work function less the substrate's, on the bare faces that join."}, "search": ["the learned potential PET-MAD, with D3's dispersion, relaxed 32 placings of 2 pairs of endings, and has a work of separation of 2.35 J/m² for this one", "TmIn₃ ends, before relaxing and in one cell of its face, in TmIn, In₂ at 2.3 Å", "NiSi ends, before relaxing and in one cell of its face, in Si, Ni at 0.6 Å, Ni at 1.3 Å, Si at 1.9 Å", "the potential has no spin, and was given Y in place of Tm"], "other_endings": ["in the same DFT with TmIn₃ ending in In₂, TmIn at 2.3 Å, which ranks 0.49 J/m² behind: contact potential +0.22 eV and work of separation 1.90 J/m², with a bare work function of 4.33 eV for TmIn₃ and Ni–In nearest across (its joined cell's furthest atom, of In, moved 0.78 Å)"], "bonding": "shortest distance across 2.61 Å (Si–In, the film's atom first); contacts within 1.17 times their covalent radii and 0.7 Å of both atoms' shortest: Si–In 6.7 per nm² at 2.61–2.91 Å, Ni–Tm 9.6 per nm² at 2.67–3.33 Å, Ni–In 4.8 per nm² at 2.70–2.94 Å, Si–Tm 8.7 per nm² at 2.74–3.21 Å", "structure": {"cell_A": [[4.554, 9.109, 0.0], [-9.109, 4.554, 0.0], [0.0, 0.0, 40.32]], "symbols": "In In Tm In In In Tm In In In Tm In In In Tm In In In Tm In In In Tm In In In Tm In In In Tm In In In Tm In In In Tm In In In Tm In In In Tm In In In Tm In In In Tm In In In Tm In Si Ni Ni Si Si Ni Ni Si Si Ni Ni Si Si Ni Ni Si Si Ni Ni Si Si Ni Ni Si Si Ni Ni Si Si Ni Ni Si Si Ni Ni Si Si Ni Ni Si Si Ni Ni Si Si Ni Ni Si Si Ni Ni Si Si Ni Ni Si Si Ni Ni Si Si Ni Ni Si Si Ni Ni Si Si Ni Ni Si Si Ni Ni Si Si Ni Ni Si Si Ni Ni Si Si Ni Ni Si Si Ni Ni Si Si Ni Ni Si Si Ni Ni Si Si Ni Ni Si Si Ni Ni Si Si Ni Ni Si Si Ni Ni Si Si Ni Ni Si", "substrate_atoms": 60, "positions_from_the_learned_potential_A": [[-4.55, 6.83, 7.17], [-2.27, 4.55, 7.16], [-4.55, 4.55, 9.65], [-2.28, 6.83, 9.51], [-4.55, 6.83, 11.92], [-2.28, 4.55, 11.92], [-4.55, 4.55, 14.25], [-2.26, 6.85, 14.23], [-4.6, 6.84, 16.48], [-2.2, 4.51, 16.47], [-4.57, 4.62, 18.74], [-2.19, 6.72, 18.5], [-4.55, 11.38, 7.17], [-2.27, 9.11, 7.16], [-4.55, 9.11, 9.65], [-2.28, 11.39, 9.51], [-4.55, 11.39, 11.92], [-2.28, 9.11, 11.92], [-4.57, 9.11, 14.25], [-2.29, 11.41, 14.17], [-4.43, 11.4, 16.55], [-2.2, 9.13, 16.49], [-4.33, 9.0, 18.77], [-2.45, 11.46, 19.27], [0.01, 2.27, 7.17], [-6.83, 4.55, 7.16], [-4.55, 13.66, 9.65], [-6.83, 6.83, 9.51], [0.0, 2.28, 11.92], [-6.83, 4.55, 11.92], [4.52, 9.12, 14.26], [-6.85, 6.81, 14.21], [0.03, 2.35, 16.6], [-6.88, 4.61, 16.58], [-0.1, 0.11, 18.86], [-6.74, 6.99, 19.12], [0.01, 6.83, 7.17], [-6.83, 9.11, 7.16], [0.0, 4.55, 9.65], [2.28, 6.83, 9.51], [0.0, 6.83, 11.92], [2.28, 4.55, 11.92], [0.03, 4.55, 14.19], [2.3, 6.81, 14.27], [0.05, 6.78, 16.57], [2.22, 4.51, 16.64], [-0.18, 4.32, 19.32], [2.41, 6.74, 18.6], [0.01, 11.38, 7.17], [2.28, 9.11, 7.16], [0.0, 9.11, 9.65], [-2.28, 2.28, 9.51], [-4.55, 2.28, 11.92], [2.28, 9.11, 11.92], [0.03, 9.11, 14.21], [-2.28, 2.28, 14.24], [-0.13, 11.38, 16.54], [2.21, 9.07, 16.58], [-0.11, 9.19, 19.03], [-2.44, 2.32, 18.63], [-1.06, 9.89, 33.16], [-1.92, 11.96, 32.84], [-5.32, 5.17, 32.19], [-4.49, 3.03, 31.76], [-2.27, 11.25, 30.68], [-1.46, 9.09, 30.19], [-0.31, 11.39, 29.52], [-5.67, 4.46, 28.96], [-1.07, 9.88, 28.01], [-1.87, 12.06, 27.46], [-5.29, 5.23, 26.78], [-4.48, 3.05, 26.23], [-2.29, 11.3, 25.27], [-1.47, 9.13, 24.74], [-0.34, 11.36, 24.08], [-5.68, 4.43, 23.63], [-1.19, 9.95, 22.49], [-2.01, 12.1, 22.14], [-5.04, 4.97, 21.48], [-4.67, 2.72, 20.9], [-3.33, 5.34, 33.16], [-4.2, 7.4, 32.84], [-3.04, 9.72, 32.19], [-2.21, 7.59, 31.76], [-4.55, 6.7, 30.68], [-3.74, 4.53, 30.19], [-2.59, 6.83, 29.52], [-3.39, 9.01, 28.96], [-3.34, 5.33, 28.01], [-4.15, 7.51, 27.46], [-3.01, 9.79, 26.78], [-2.2, 7.6, 26.23], [-4.54, 6.74, 25.26], [-3.68, 4.54, 24.74], [-2.55, 6.83, 24.09], [-3.42, 8.99, 23.54], [-3.13, 5.34, 22.55], [-4.04, 7.4, 22.04], [-3.24, 9.83, 21.34], [-2.1, 7.84, 20.92], [1.98, 8.37, 33.16], [1.11, 10.44, 32.84], [-2.28, 3.65, 32.19], [-1.45, 1.51, 31.76], [0.76, 9.73, 30.68], [1.58, 7.57, 30.19], [2.73, 9.87, 29.52], [-2.63, 2.94, 28.96], [1.97, 8.36, 28.01], [1.17, 10.55, 27.46], [-2.25, 3.71, 26.78], [-1.44, 1.53, 26.23], [0.81, 9.75, 25.24], [1.64, 7.56, 24.69], [2.78, 9.8, 24.02], [-2.68, 2.87, 23.5], [2.17, 8.32, 22.33], [1.14, 10.41, 22.08], [-2.58, 3.65, 21.21], [-1.41, 1.64, 21.01], [-0.3, 3.82, 33.16], [-1.16, 5.89, 32.84], [-0.0, 8.2, 32.19], [0.83, 6.07, 31.76], [-1.51, 5.18, 30.68], [-0.7, 3.02, 30.19], [0.45, 5.32, 29.52], [-0.36, 7.5, 28.96], [-0.31, 3.81, 28.01], [-1.11, 5.99, 27.46], [0.03, 8.27, 26.78], [0.83, 6.08, 26.23], [-1.48, 5.21, 25.3], [-0.71, 3.02, 24.67], [0.42, 5.28, 24.07], [-0.35, 7.45, 23.64], [-0.51, 3.76, 22.43], [-0.97, 5.98, 21.96], [-0.01, 8.3, 21.58], [1.01, 6.54, 20.81], [-4.09, 11.41, 33.16], [4.15, 8.92, 32.84], [0.76, 2.13, 32.19], [-7.52, 4.55, 31.76], [3.8, 8.22, 30.68], [-4.5, 10.61, 30.19], [-3.34, 12.91, 29.52], [0.4, 1.42, 28.96], [-4.1, 11.4, 28.01], [4.2, 9.03, 27.46], [0.79, 2.2, 26.78], [-7.52, 4.57, 26.23], [3.81, 8.26, 25.31], [-4.55, 10.62, 24.73], [-3.4, 12.94, 24.1], [0.44, 1.45, 23.45], [-4.15, 11.43, 22.62], [4.39, 8.99, 21.9], [0.8, 2.19, 21.28], [-7.15, 4.8, 20.8], [-6.37, 6.86, 33.16], [1.87, 4.37, 32.84], [3.03, 6.69, 32.19], [-5.25, 9.11, 31.76], [1.52, 3.66, 30.68], [-6.77, 6.05, 30.19], [-5.62, 8.35, 29.52], [2.68, 5.98, 28.96], [-6.38, 6.84, 28.01], [1.93, 4.47, 27.46], [3.06, 6.75, 26.78], [-5.24, 9.12, 26.23], [1.52, 3.7, 25.27], [-6.77, 6.11, 24.71], [-5.67, 8.33, 23.97], [2.62, 5.95, 23.41], [-6.3, 6.71, 22.43], [1.54, 4.61, 21.9], [-5.81, 11.15, 21.16], [-5.44, 8.93, 21.39]], "relaxed_positions_A": [[-4.55, 6.83, 7.17], [-2.27, 4.55, 7.16], [-4.55, 4.55, 9.65], [-2.28, 6.83, 9.51], [-4.55, 6.83, 11.92], [-2.28, 4.55, 11.92], [-4.57, 4.56, 14.19], [-2.24, 6.85, 14.22], [-4.53, 6.83, 16.41], [-2.19, 4.54, 16.38], [-4.5, 4.61, 18.6], [-2.13, 6.67, 18.47], [-4.55, 11.38, 7.17], [-2.27, 9.11, 7.16], [-4.55, 9.11, 9.65], [-2.28, 11.39, 9.51], [-4.55, 11.39, 11.92], [-2.28, 9.11, 11.92], [-4.56, 9.11, 14.22], [-2.28, 11.4, 14.16], [-4.42, 11.4, 16.5], [-2.15, 9.13, 16.45], [-4.26, 8.97, 18.64], [-2.5, 11.44, 19.26], [0.01, 2.27, 7.17], [-6.83, 4.55, 7.16], [-4.55, 13.66, 9.65], [-6.83, 6.83, 9.51], [0.0, 2.28, 11.92], [-6.83, 4.55, 11.92], [4.56, 9.13, 14.23], [-6.83, 6.83, 14.2], [0.04, 2.37, 16.54], [-6.86, 4.62, 16.54], [-0.09, 0.16, 18.75], [-6.59, 6.94, 19.17], [0.01, 6.83, 7.17], [-6.83, 9.11, 7.16], [0.0, 4.55, 9.65], [2.28, 6.83, 9.51], [0.0, 6.83, 11.92], [2.28, 4.55, 11.92], [0.05, 4.56, 14.16], [2.31, 6.82, 14.25], [0.08, 6.81, 16.54], [2.26, 4.51, 16.62], [-0.08, 4.28, 19.28], [2.49, 6.73, 18.61], [0.01, 11.38, 7.17], [2.28, 9.11, 7.16], [0.0, 9.11, 9.65], [-2.28, 2.28, 9.51], [-4.55, 2.28, 11.92], [2.28, 9.11, 11.92], [0.03, 9.12, 14.16], [-2.27, 2.28, 14.22], [-0.09, 11.38, 16.47], [2.23, 9.05, 16.51], [-0.07, 9.26, 18.97], [-2.4, 2.37, 18.53], [-1.1, 9.87, 33.12], [-1.97, 11.94, 32.8], [-5.36, 5.15, 32.15], [-4.53, 3.01, 31.72], [-2.32, 11.23, 30.64], [-1.5, 9.07, 30.15], [-0.35, 11.37, 29.48], [-5.71, 4.44, 28.93], [-1.11, 9.86, 27.98], [-1.91, 12.04, 27.42], [-5.33, 5.21, 26.74], [-4.52, 3.03, 26.19], [-2.31, 11.28, 25.22], [-1.51, 9.09, 24.68], [-0.37, 11.34, 24.03], [-5.69, 4.44, 23.52], [-1.22, 9.93, 22.41], [-2.0, 12.08, 22.09], [-5.12, 5.03, 21.34], [-4.68, 2.78, 20.78], [-3.38, 5.32, 33.12], [-4.24, 7.38, 32.8], [-3.08, 9.7, 32.15], [-2.25, 7.57, 31.72], [-4.59, 6.68, 30.64], [-3.78, 4.52, 30.15], [-2.63, 6.82, 29.48], [-3.44, 9.0, 28.93], [-3.39, 5.31, 27.98], [-4.19, 7.49, 27.42], [-3.05, 9.77, 26.74], [-2.25, 7.58, 26.19], [-4.58, 6.72, 25.21], [-3.74, 4.52, 24.69], [-2.59, 6.81, 24.04], [-3.46, 8.97, 23.47], [-3.23, 5.34, 22.48], [-4.11, 7.43, 21.97], [-3.32, 9.81, 21.26], [-2.15, 7.86, 20.8], [1.94, 8.35, 33.12], [1.07, 10.42, 32.8], [-2.32, 3.63, 32.15], [-1.49, 1.5, 31.72], [0.72, 9.72, 30.64], [1.53, 7.55, 30.15], [2.68, 9.85, 29.48], [-2.68, 2.92, 28.93], [1.93, 8.34, 27.98], [1.12, 10.53, 27.42], [-2.29, 3.7, 26.74], [-1.49, 1.51, 26.19], [0.76, 9.74, 25.2], [1.57, 7.55, 24.65], [2.71, 9.8, 23.97], [-2.73, 2.88, 23.4], [2.08, 8.32, 22.28], [1.12, 10.43, 21.95], [-2.57, 3.68, 21.15], [-1.44, 1.61, 20.87], [-0.34, 3.8, 33.12], [-1.21, 5.87, 32.8], [-0.05, 8.18, 32.15], [0.78, 6.05, 31.72], [-1.56, 5.16, 30.64], [-0.74, 3.0, 30.15], [0.41, 5.3, 29.48], [-0.4, 7.48, 28.93], [-0.35, 3.79, 27.98], [-1.15, 5.97, 27.42], [-0.02, 8.25, 26.74], [0.79, 6.06, 26.19], [-1.53, 5.19, 25.25], [-0.76, 2.99, 24.62], [0.36, 5.27, 24.01], [-0.4, 7.45, 23.52], [-0.52, 3.77, 22.35], [-1.04, 5.97, 21.86], [-0.06, 8.29, 21.46], [0.97, 6.52, 20.72], [-4.14, 11.39, 33.12], [4.11, 8.9, 32.8], [0.71, 2.11, 32.15], [-7.57, 4.53, 31.72], [3.76, 8.2, 30.64], [-4.54, 10.59, 30.15], [-3.39, 12.89, 29.48], [0.36, 1.4, 28.93], [-4.14, 11.38, 27.98], [4.16, 9.01, 27.42], [0.74, 2.18, 26.74], [-7.56, 4.55, 26.19], [3.76, 8.24, 25.24], [-4.55, 10.6, 24.7], [-3.41, 12.93, 24.05], [0.38, 1.42, 23.39], [-4.15, 11.43, 22.57], [4.3, 8.99, 21.86], [0.76, 2.16, 21.23], [-7.25, 4.71, 20.73], [-6.41, 6.84, 33.12], [1.83, 4.35, 32.8], [2.99, 6.67, 32.15], [-5.29, 9.09, 31.72], [1.48, 3.64, 30.64], [-6.82, 6.03, 30.15], [-5.67, 8.33, 29.48], [2.64, 5.96, 28.93], [-6.42, 6.82, 27.98], [1.88, 4.45, 27.42], [3.02, 6.73, 26.74], [-5.28, 9.1, 26.19], [1.48, 3.68, 25.22], [-6.81, 6.07, 24.67], [-5.71, 8.32, 23.96], [2.6, 5.93, 23.39], [-6.35, 6.74, 22.4], [1.56, 4.59, 21.88], [-5.86, 11.12, 21.19], [-5.53, 8.87, 21.07]], "largest_force_eV_per_A": 0.035}, "run_times": ["structure search with the learned potential PET-MAD and D3 (180 atoms): 361 s on 16 vCPUs (AMD EPYC).", "r²SCAN+rVV10 relaxation of a slab in our DFT code, 5 runs (60 to 180 atoms): 36 to 717 s each on 16 vCPUs (AMD EPYC, Intel Xeon).", "r²SCAN+rVV10 single point of a slab in our DFT code, 2 runs (180 atoms): 315 to 392 s each on 60 vCPUs (AMD EPYC, Intel Xeon).", "r²SCAN+rVV10 single point of a slab in our DFT code, 3 runs (60 to 120 atoms): 26 to 199 s each on 16 vCPUs (AMD EPYC)."]}